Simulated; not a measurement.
{"formula": "KPO3NH3", "space_group": "P2_1/c", "property": "surface energy and band edges", "of": {"face": "(0 0 1)", "termination": "K, with O at 0.21 Å beneath it as cut"}, "method": {"name": "r²SCAN on a slab, with HSE06 for the band edges that are marked so", "program": "dft", "known_error": "In our tests on ten faces, ionisation energies were on average 0.4 eV off in HSE06 and 0.8 in r²SCAN, and up to 1.1 and 1.7 too low (MgO), and seven faces' affinities 0.3 and 0.4 eV off on average, and up to 0.9 and 1.2; the surface energy is untested."}, "notes": ["The band edges are the crystal's own, and leave out the face's states in the gap.", "The cut breaks 14.3 K–O (2.75 to 2.80 Å) bonds per nm², besides 4.8 H···O (1.76 Å) hydrogen bonds, for the two new faces together.", "The slab is bare and stoichiometric. A learned potential (PET-OMat) chose its cut and starting positions, from which r²SCAN relaxed it, with its middle held. A reconstruction may have been missed.", "The remaining notes are on the crystal's structure and ground state.", "The gap in r²SCAN is typically 20 to 30% too narrow, by our tests."], "caution": "The crystal's structure or ground state is in some doubt; see the notes after the results.", "structure": {"cell": {"a": 6.118, "b": 6.878, "c": 11.872, "beta": 120.42}, "sites": [["K", "4e", 0.0386, 0.0114, 0.2901], ["P", "4e", 0.34, 0.6588, 0.5889], ["O", "4e", 0.1406, 0.7041, 0.4491], ["O", "4e", 0.2698, 0.7155, 0.6896], ["O", "4e", 0.3908, 0.205, 0.8752], ["N", "4e", 0.3354, 0.103, 0.0901], ["H", "4e", 0.1613, 0.1514, 0.0755], ["H", "4e", 0.3566, 0.1525, 0.0133], ["H", "4e", 0.4798, 0.1638, 0.1763]], "relaxed_in": "r²SCAN", "starting_structure": "a calculated one from the Materials Project", "slab": {"atoms": 72, "thickness_A": 20.5, "surface_cell": {"a": 6.12, "b": 6.88, "gamma": 90.0}}}, "values": {"surface_energy_J_per_m2": 0.39, "ionisation_energy_eV": 5.58, "electron_affinity_eV": 0.19, "ionisation_energy_hse06_eV": 6.39, "electron_affinity_hse06_eV": -0.12, "filled_surface_states_above_valence_top_eV": 0.21, "tensile_surface_stress_averaged_over_directions_N_per_m": 0.0, "outer_atoms_move_out_from_slab_middle_A": {"K": -0.25}}, "ground_state": {"method": "r²SCAN", "program": "dft", "energy_above_hull_meV_per_atom": 0, "magnetic_order": "none"}, "notes_on_the_results": {"notes": ["The remaining notes are on the crystal's structure and ground state.", "Learned potentials relaxed some other structures of this formula and put them higher, and DFT didn't calculate them, so one may still be lower."]}, "run_times": {"this_property": ["The learned potential PET-OMat, first guess at the structure, which DFT may not use (36 atoms): 13 s on 4 vCPUs (AMD EPYC).", "The learned potential PET-OMat, screening and relaxations of candidate slabs, 4 runs: from 2.4 min (at most 128 atoms, 1 face) to 15 min (at most 128 atoms, 12 faces) on 16 vCPUs (AMD EPYC), summing to 32 min.", "r²SCAN relaxation in a fixed cell, 6 runs (cell with vacuum): from 20 s (36 atoms, 9 k-points, 5 steps) to 46 s (108 atoms, 6 k-points, 7 steps) on 16 vCPUs (AMD EPYC), summing to 3.4 min.", "r²SCAN single point, 9 runs: from 7 s (36 atoms, 36 k-points) to 33 s (108 atoms, 8 k-points, cell with vacuum) on 16 vCPUs (AMD EPYC), summing to 2.9 min.", "r²SCAN single point, 3 runs (36 atoms): from 18 s (4 k-points, cell with vacuum) to 41 s (12 k-points, cell with vacuum) on 4 vCPUs (AMD EPYC), summing to 84 s.", "r²SCAN single point with band energies, 3 runs (cell with vacuum): from 37 s (72 atoms, 12 k-points, bands at 16 k-points) to 68 s (108 atoms, 8 k-points, bands at 17 k-points) on 16 vCPUs (AMD EPYC), summing to 2.6 min.", "r²SCAN single point with band energies, 2 runs (36 atoms, bands at 1 k-point): 15 s (12 k-points) and 15 s (18 k-points) on 4 vCPUs (AMD EPYC).", "HSE06 single point with band energies (36 atoms, 12 k-points, bands at 1 k-point): 17 s on 16 vCPUs (AMD EPYC).", "HSE06 single point, 3 runs (cell with vacuum): from 21 s (36 atoms, 4 k-points) to 47 s (72 atoms, 4 k-points) on 16 vCPUs (AMD EPYC), summing to 99 s.", "Together these used 12 vCPU-hours.", "These runs were for 3 cuts of its faces together."]}}